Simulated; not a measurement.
{"formula": "Y2NiAl2", "space_group": "Immm", "property": "electric field gradients and quadrupole couplings", "method": {"name": "r²SCAN", "program": "our DFT code", "known_error": "In our tests on 74 crystals, 83 quadrupole couplings of various elements lay typically 10% from the measured ones, and within 25% four times in five, though small ones can be far off."}, "notes": ["The gradients are for atoms at rest. Vzz is the tensor's principal value of largest size. A coupling is the size of eQVzz/h, for the isotope's tabulated quadrupole moment Q (Stone, IAEA, INDC(NDS)-0833, 2021).", "The gradient at Ni is less sure than the known error says. In our repeats of gradients over 0.3 × 10²¹ V/m² that passed our other checks, our DFT code's and VASP's sizes differed by over a quarter at 17 of 48 sites of Ni and 12 of 44 of Ir, against 4% of all others."], "caution": "Some of these results are doubtful; see the notes after them.", "structure": {"cell": {"a": 4.197, "b": 5.325, "c": 9.35}, "sites": [["Y", "4i", 0, 0, 0.3021], ["Ni", "2b", 0, 0.5, 0.5], ["Al", "4g", 0, 0.2445, 0]], "relaxed_in": "r²SCAN", "starting_structure": "a calculated one from the Alexandria database"}, "values": {"sites": {"Y": {"Vzz_1e21_V_per_m2": 2.53, "asymmetry": 0.34}, "Ni": {"Vzz_1e21_V_per_m2": 0.89, "asymmetry": 0.14, "isotope": "61Ni", "quadrupole_coupling_size_MHz": 3.47, "highest_NQR_line_MHz": 1.74}, "Al": {"Vzz_1e21_V_per_m2": -1.45, "asymmetry": 0.81, "Vzz_axis": "along a", "isotope": "27Al", "quadrupole_coupling_size_MHz": 5.14, "highest_NQR_line_MHz": 1.4}}}, "ground_state": {"method": "r²SCAN", "program": "our DFT code", "energy_above_hull_meV_per_atom": 103, "magnetic_order": "none"}, "notes_on_the_results": {"notes": ["By Löwdin's projections, Al's p orbital along the axis of Vzz holds 0.94 electrons, and the two across it 0.85 each on average. These counts move charge from anions to cations, so they compare only between sites with like neighbours, and to about 0.03 electron. In our tests an imbalance of under 0.2 electron followed the gradient poorly.", "At Y and Ni, a coarser mesh of k-points may change the gradient by up to a quarter, or by 0.04 × 10²¹ V/m² where it is small.", "Where the asymmetry is near 1, Vzz's sign and axis say little."]}, "run_times": {"this_property": ["Our DFT code, r²SCAN single point with electric field gradients (5 atoms, 4,000 k-points): 16 s on 16 vCPUs (AMD EPYC).", "Our DFT code, r²SCAN single point with electric field gradients (5 atoms, 2,000 k-points): 21 s on 4 vCPUs (AMD EPYC).", "Our DFT code, r²SCAN single point (5 atoms, 864 k-points): 15 s on 4 vCPUs (AMD EPYC).", "Together these used 6.7 vCPU-minutes."]}}